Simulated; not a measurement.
{"formula": "PbCdOS", "space_group": "P6_3mc", "property": "spin–orbit splittings at the band edges", "method": {"name": "r²SCAN with spin–orbit coupling", "program": "dft", "known_error": "In our tests on 11 semiconductors with no atom heavier than tellurium, r²SCAN's split-off energies were typically 5% under the measured ones (in Carrier and Wei, arXiv:cond-mat/0403409), while its gaps are usually too narrow, and its spin splittings have had only one test against measurement (Sakano et al., arXiv:1205.3005)."}, "notes": ["The bands, and so the gap, were made self-consistent with spin–orbit coupling, with no atom moved.", "Coordinates of k are in the reciprocal axes of the conventional cell.", "The remaining notes are on the crystal's structure and ground state.", "The gap of an oxide of Zn, Cd, In or tetravalent Sn in r²SCAN is often half the real one.", "With spin–orbit coupling a gap in r²SCAN is usually too narrow, so it needn't be nearer the real one than the gap without."], "structure": {"cell": {"a": 3.962, "c": 12.798}, "sites": [["Pb", "2b", "1/3", "2/3", 0], ["Cd", "2a", 0, 0, 0.2358], ["O", "2a", 0, 0, 0.067], ["S", "2b", "1/3", "2/3", 0.3209]], "relaxed_in": "r²SCAN", "starting_structure": "a calculated one from the Open Quantum Materials Database"}, "values": {"r²SCAN_gap_without_the_coupling_eV": 2.2, "r²SCAN_gap_with_the_coupling_eV": 1.95, "valence_top_at": "near k = (0.25, 0.25, 0)", "conduction_bottom_at": "near k = (0.35, 0, 0)", "valence_spin_splitting_meV": 15, "conduction_spin_splitting_meV": 460}, "ground_state": {"method": "r²SCAN", "program": "dft", "energy_above_hull_meV_per_atom": 91, "magnetic_order": "none"}, "notes_on_the_results": {"notes": ["Without the coupling, neither edge is a threefold level that lies clear of the other bands, so no split-off energy is given.", "Spins at the valence edge: the band's two branches lie 15 meV apart. The edge is a valley away from the k-points at which time reversal makes them meet, so it has no linear coefficient.", "Spins at the conduction edge: the band's two branches lie 461 meV apart. The edge is a valley away from the k-points at which time reversal makes them meet, so it has no linear coefficient. Of such points the band comes nearest to the edge at Γ, 119 meV higher, near which its branches part by 2αk, with α of 0.40 eV Å across [0 0 1] and next to nothing along it."]}, "run_times": {"this_property": ["r²SCAN+SOC single point with band energies (8 atoms, 72 k-points, with a search for the band edges over many further k-points): 26 s on 16 vCPUs (Intel Xeon)."]}}